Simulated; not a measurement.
{"title": "2 As (top layer) → As₂(g) + a dimer vacancy, at the two atoms of one dimer (bare As and bare As) on Ge(001)-2×1", "sort": "desorption of a group V dimer", "process": "epitaxy on Ge from the vapour, or its doping, pretreatment or contamination", "equation": "2 As (top layer) → As₂(g) + a dimer vacancy", "surface": "Ge(001)-2×1: rows of dimers, eight to a cell. It is clean. The site is the two atoms of one dimer (As and As), which are bare.", "series": [{"series": "desorption of a group V dimer, as the crystal changes (reaction: 2 As (top layer) → As₂(g) + a dimer vacancy; face: (001)-2×1; cover of the other sites: none; at the two atoms of one dimer (bare As and bare As))", "what_changes": "the crystal", "here": "Ge"}, {"series": "desorption of a group V dimer, as the top layers change (reaction: 2 As (top layer) → As₂(g) + a dimer vacancy; crystal: Ge; face: (001)-2×1; cover of the other sites: none; at the two atoms of one dimer (bare As and bare As))", "what_changes": "the top layers", "here": "the crystal's own"}, {"series": "desorption of a group V dimer, as the reaction changes (crystal: Ge; face: (001)-2×1; cover of the other sites: none; site: the two atoms of one dimer)", "what_changes": "the reaction", "here": "2 As (top layer) → As₂(g) + a dimer vacancy, at the two atoms of one dimer (bare As and bare As)"}], "method": {"slab": "The slab has 7 atomic layers, and was built at the bulk's r²SCAN+rVV10 lattice constants. Its lowest two layers are held, as is the underside's ending of H. The top's reconstruction and cover were chosen, and weren't tested against others. For this record DFT relaxed all but the 64 held atoms of the slab's 144 (Ge₁₁₀As₂H₃₂), in a periodic cell of 16.00 by 16.00 Å at 90° (2.56 nm²) that is 25 Å high.", "dft": "Plane-wave PAW DFT in our DFT code, with a cutoff of 510 eV (around which the plane waves fade out), the single k-point (0.25, 0.25), Gaussian smearing of 0.02 eV and a dipole correction. Each gas is one molecule in a box, at the same cutoff. Structures were converged on r²SCAN+rVV10's own forces, to 0.03 eV/Å unless a doubt says otherwise, by our optimiser, in which a learned potential only chooses the next point. Each energy is then a single point with a search for lower electronic states, magnetic ones included. The values in HSE06-D3(BJ), rev-vdW-DF2 and RPBE are such single points on r²SCAN+rVV10's structures, and not those methods' own minima or saddles. RPBE has no dispersion term, so can put a state that dispersion binds, as it does a large adsorbed molecule, far too high.", "search": "Paths were searched with the potential PET-MAD (PET-MAD-S 1.6, learned from r²SCAN without spin), with D3(BJ) added. From 1 choice of reacting atoms it relaxed 80 poses with the bonds half made, tried to climb from 1 of them to saddles, and drove the bonds from 10 other starts, and found 10 paths, repeats included. One of the lowest paths was then tried in DFT. A lower path, or another reaction altogether, may exist.", "zero_point_terms": "They are harmonic, from the vibrations of 16 atoms at and around the reacting bonds, with all the others held. Each is for r²SCAN+rVV10's own states, and needn't suit a method whose value is between others."}, "known_errors": ["This sort of step hasn't been checked against measurements. Where 17 of our saddles' energies from the gas were set against experiments, mostly for small molecules on silicon and metals, r²SCAN+rVV10 was off by 0.38 eV on average (70% of their mean size), and too low in 16. On the same structures the error was 0.30 eV (55%) in rev-vdW-DF2, 0.28 eV (51%) in RPBE.", "In 94 random steps of this kind, a second search with two to four times the tries found a path more than 0.1 eV lower, or one with no barrier, in 6, where barriers averaged 1.0 eV. Six slower ones hadn't ended, and neither search can find a mechanism that wasn't among its routes.", "On our structures, mostly of non-metals, VASP's single points repeated 133 of r²SCAN+rVV10's barriers to 0.008 eV on average (1% of their mean size), and 159 reaction energies to 0.012 eV (1%). A finer k-mesh moved such values by under 0.01 eV on average (under 1%), and by 0.17 eV at most.", "Energies are electronic ones, extrapolated to no smearing, with no zero-point, thermal or entropy terms and no spin–orbit coupling. They hold for this slab and coverage, and the slab's size wasn't varied for this case."], "reacting_bonds": {"site_and_mechanism": "the two atoms leave together", "bonds_to_break": ["As11–Ge23", "As11–Ge27", "As12–Ge28", "As12–Ge24"]}, "outcome": "No saddle was found. The atoms were dragged into the product's bonding, and fell out of it when they were let go. So as far as it was followed, the step needs only the rise to the products apart. The rest of the way to the gas wasn't calculated.", "values": [{"quantity": "rise with no saddle", "definition": "The energy of the products apart less that of the surface before the step. r²SCAN+rVV10 found no saddle on the way. The other methods didn't test for one.", "eV": {"r²SCAN+rVV10": 4.69, "HSE06-D3(BJ)": 5.03, "rev-vdW-DF2": 4.0, "RPBE": 3.31}, "agreement": "The slab's 3 methods with dispersion span 1.03 eV, or 22% of r²SCAN+rVV10's value.", "zero_point_term_to_add_eV": {"r²SCAN+rVV10": -0.06}}, {"quantity": "reaction energy", "definition": "The energy of the products apart less that of the surface before the step. It's negative where the step releases energy. The surface after is the lowest of 3 relaxed forms.", "eV": {"r²SCAN+rVV10": 4.69, "HSE06-D3(BJ)": 5.03, "rev-vdW-DF2": 4.0, "RPBE": 3.31}, "agreement": "The slab's 3 methods with dispersion agree on the sign, and span 1.03 eV, or 22% of r²SCAN+rVV10's value. RPBE, without dispersion, has the same sign as r²SCAN+rVV10.", "zero_point_term_to_add_eV": {"r²SCAN+rVV10": -0.06}}], "states": {"about": "All of these are r²SCAN+rVV10's, unless a key names another method. An atom's number is its place in the cell, and a bonded neighbour is any atom within about 1.3 times the sum of the covalent radii, which at a saddle can be a mere contact. Energies count from the surface before the step, with any arriving gas far away. Bader's charges are left out where their basins were doubtful, and on a slab with covalent bonds between like atoms, where their signs can mislead. Löwdin's are on another scale, and are too positive by the electrons that their orbitals miss, as their mean shows. A slab's gap and edges are those of the whole thin slab at its k-points, surface states and underside included, so they aren't the material's own. Those points omit Γ, so they can overstate even the slab's gap, and serve only to compare states. Where a molecule has no bound empty level, its LUMO is a state of its box. The dipole is the whole cell's, and is positive where its positive end is on top.", "in_order": [{"state": "the surface before the step", "is": "a minimum", "energy_eV": 0.0, "lengths_Å": {"As11–Ge23": 2.49, "As11–Ge27": 2.49, "As12–Ge28": 2.5, "As12–Ge24": 2.5}, "bonded_neighbours_Å": {"As11": "Ge23 2.49, Ge27 2.49, As12 2.54", "As12": "Ge28 2.50, Ge24 2.50, As11 2.54", "Ge23": "Ge7 2.46, Ge39 2.46, Ge38 2.49, As11 2.49", "Ge24": "Ge39 2.43, Ge40 2.49, Ge8 2.54, As12 2.50", "Ge27": "Ge15 2.46, Ge43 2.46, Ge42 2.49, As11 2.49", "Ge28": "Ge43 2.43, Ge44 2.49, Ge16 2.54, As12 2.50"}, "loewdin_charges_e": {"As11": 0.0, "As12": -0.03, "Ge23": 0.03, "Ge24": 0.07, "Ge27": 0.03, "Ge28": 0.07, "mean of all atoms": 0.03}, "gap_eV": {"r²SCAN+rVV10": 0.72, "HSE06-D3(BJ)": 1.07}, "band_edges_from_the_vacuum_eV": {"r²SCAN+rVV10": {"highest_filled": -5.17, "lowest_empty": -4.45}, "HSE06-D3(BJ)": {"highest_filled": -5.27, "lowest_empty": -4.2}}, "dipole_e_Å": -0.19}, {"state": "the path's start", "is": "a minimum", "energy_eV": 0.0, "lengths_Å": {"As11–Ge23": 2.49, "As11–Ge27": 2.49, "As12–Ge28": 2.5, "As12–Ge24": 2.5}}, {"state": "the path's end", "is": "no minimum, but the point to which the atoms were dragged", "energy_eV": 4.24, "lengths_Å": {"As11–Ge23": 3.81, "As11–Ge27": 3.86, "As12–Ge28": 4.48, "As12–Ge24": 4.54}}, {"state": "the surface after the step", "is": "a minimum", "bonded_neighbours_Å": {"Ge23": "Ge7 2.46, Ge38 2.52, Ge39 2.53", "Ge24": "Ge39 2.42, Ge8 2.42, Ge40 2.46", "Ge27": "Ge15 2.45, Ge42 2.52, Ge43 2.54", "Ge28": "Ge43 2.42, Ge16 2.42, Ge44 2.46"}, "loewdin_charges_e": {"Ge23": -0.07, "Ge24": 0.16, "Ge27": -0.07, "Ge28": 0.16, "mean of all atoms": 0.03}, "gap_eV": {"r²SCAN+rVV10": 0.38, "HSE06-D3(BJ)": 0.67}, "band_edges_from_the_vacuum_eV": {"r²SCAN+rVV10": {"highest_filled": -4.76, "lowest_empty": -4.38}, "HSE06-D3(BJ)": {"highest_filled": -4.81, "lowest_empty": -4.14}}, "dipole_e_Å": -0.09}, {"state": "the leaving gas", "is": "a molecule of As₂", "bonded_neighbours_Å": {"As11": "As12 2.09", "As12": "As11 2.09"}, "loewdin_charges_e": {"As11": 0.06, "As12": 0.06, "mean of all atoms": 0.06}, "homo_lumo_gap_eV": {"r²SCAN+rVV10": 3.47, "HSE06-D3(BJ)": 4.04}}]}, "structures": {"about": "Positions in Å of the reacting groups and the atoms that hold them, with the vacuum along +z. The slab is periodic in its plane, so two bonded atoms may be printed a cell apart. The minima and saddles are r²SCAN+rVV10's.", "the path's start": "Ge7 9.05 4.00 14.93; Ge8 11.42 4.07 15.70; As11 8.79 8.00 15.52; As12 11.33 8.00 15.48; Ge15 9.05 12.01 14.93; Ge16 11.42 11.93 15.70; Ge23 8.14 6.10 14.05; Ge24 11.84 5.99 14.10; Ge27 8.14 9.90 14.04; Ge28 11.84 10.01 14.10; Ge38 5.99 6.02 12.78; Ge39 10.04 6.01 12.47; Ge40 13.98 6.02 12.81; Ge42 5.99 9.98 12.79; Ge43 10.04 9.99 12.47; Ge44 13.98 9.98 12.81", "the surface after the step": "Ge7 8.89 4.10 14.77; Ge8 11.28 3.97 15.64; Ge15 8.90 11.90 14.78; Ge16 11.28 12.02 15.66; Ge23 8.04 6.36 14.34; Ge24 11.91 5.48 13.86; Ge27 8.04 9.64 14.34; Ge28 11.91 10.51 13.87; Ge38 6.07 5.99 12.80; Ge39 9.90 6.08 12.65; Ge40 14.05 5.98 12.76; Ge42 6.08 10.01 12.81; Ge43 9.91 9.93 12.64; Ge44 14.05 10.02 12.77"}, "run_times": ["relaxations with the learned potential PET-MAD and D3(BJ) (144 atoms): 36 s on 8 vCPUs (AMD EPYC).", "r²SCAN+rVV10 relaxation in our DFT code, with the learned potential PET-MAD choosing the steps, 6 runs (142 to 144 atoms): 131 to 238 s each on 16 vCPUs (AMD EPYC, Intel Xeon).", "r²SCAN+rVV10 single point in our DFT code, with a search for lower electronic states, 9 runs (142 to 144 atoms): 168 to 970 s each on 16 vCPUs (AMD EPYC, Intel Xeon).", "search for the step's paths with the learned potential PET-MAD and D3(BJ) (144 atoms): 393 s on 16 vCPUs (AMD EPYC).", "r²SCAN+rVV10 search for saddles and their ends in our DFT code, with the learned potential PET-MAD choosing the steps (144 atoms): 5,394 s on 16 vCPUs (AMD EPYC).", "r²SCAN+rVV10 relaxation of a molecule in our DFT code, with the learned potential PET-MAD choosing the steps (2 atoms): 20 s on 8 vCPUs (AMD EPYC).", "r²SCAN+rVV10 single point of a molecule in our DFT code, with a search for lower electronic states (2 atoms): 32 s on 8 vCPUs (Intel Xeon).", "rev-vdW-DF2 single point of a molecule in our DFT code, with a search for lower electronic states (2 atoms): 15 s on 8 vCPUs (Intel Xeon).", "RPBE single point of a molecule in our DFT code, with a search for lower electronic states (2 atoms): 12 s on 8 vCPUs (Intel Xeon).", "HSE06-D3(BJ) single point of a molecule in our DFT code, with a search for lower electronic states (2 atoms): 21 s on 8 vCPUs (AMD EPYC).", "rev-vdW-DF2 single point in our DFT code, with a search for lower electronic states, 2 runs (142 to 144 atoms): 180 to 183 s each on 16 vCPUs (AMD EPYC).", "RPBE single point in our DFT code, with a search for lower electronic states, 2 runs (142 to 144 atoms): 143 to 174 s each on 16 vCPUs (AMD EPYC).", "HSE06-D3(BJ) single point in our DFT code, with a search for lower electronic states, 2 runs (142 to 144 atoms): 32 to 37 s each on one H200.", "r²SCAN+rVV10 force constants by finite differences in our DFT code, 2 runs (142 to 144 atoms): 2,055 to 2,673 s each on 16 vCPUs (AMD EPYC).", "r²SCAN+rVV10 force constants by finite differences in our DFT code (2 atoms): 33 s on 8 vCPUs (AMD EPYC)."]}